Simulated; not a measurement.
{"formula": "Cu3InS4", "space_group": "I-42m", "property": "relaxed structure and formation energy", "method": {"name": "r²SCAN", "program": "dft", "known_error": "On compounds other than oxides and halides in our tests, it missed measured formation enthalpies by 0.06 eV per atom and volumes by 1.6% on average. Its competing phases and elements may have used any of our builds. Put on one zero, their energies agreed within 0.13 meV per atom in nine of ten, but about one magnetic run in fifty ended in another state."}, "notes": ["A learned potential took the relaxation's first steps, and DFT finished it. No distortion of lower symmetry was looked for, except any that an order of spins or orbitals brings, so the crystal may be unstable against one.", "The hull is built from a list of measured and predicted phases of these elements, in the same method. Most of those were relaxed by a learned potential and then loosely by DFT, which in a few left the potential's cell as it was.", "In our tests the cohesive energies of 22 transition metals missed by 0.4 eV per atom on average, and a compound carries its elements' errors in proportion.", "The states at the Fermi level are averaged over about 0.1 eV.", "A label such as Cu1 counts that element's sites, in the structure's order.", "The formation energy is relative to fcc Cu, tetragonal In and orthorhombic S₈."], "values": {"formation_energy_eV_per_atom": -0.471, "energy_above_hull_meV_per_atom": 3, "cohesive_energy_eV_per_atom": 3.71, "band_gap_eV": 0.0, "states_at_fermi_level_per_eV_per_atom": 0.73, "unenhanced_sommerfeld_coefficient_mJ_per_K2_per_mol_of_atoms": 1.73, "density_g_per_cm3": 4.7, "volume_Å3_per_atom": 19.14, "magnetic_order": "none", "dimensions_of_bonding": 3, "is_polar": false, "nearest_neighbours_Å": {"Cu–S": 2.26, "In–S": 2.48}, "neighbours": {"Cu1": "4 S at 2.26 Å [CuS₄ tetrahedron, angles 102 to 113°]", "Cu2": "4 S at 2.27 Å [CuS₄ tetrahedron]", "In": "4 S at 2.48 Å [InS₄ tetrahedron]", "S": "3 Cu (1 at 2.26 and 2 at 2.27 Å) and 1 In at 2.48 Å"}, "shortest_distances_of_other_pairs_Å": {"Cu–Cu": 3.78, "Cu–In": 3.78}, "lowest_mixture_of_other_formulas": [{"formula": "Cu2InS3", "space_group": "Fdd2", "share_of_atoms": 0.75, "formation_energy_eV_per_atom": -0.535, "structure_is_from": "Alexandria"}, {"formula": "CuS", "space_group": "R-3m", "share_of_atoms": 0.25, "formation_energy_eV_per_atom": -0.293, "structure_is_from": "our own calculations"}], "energy_above_that_mixture_meV_per_atom": 3}, "structure": {"cell": {"a": 5.351, "c": 10.693}, "sites": [["Cu", "2a", 0, 0, 0], ["Cu", "4d", 0, 0.5, 0.25], ["In", "2b", 0, 0, 0.5], ["S", "8i", 0.2322, 0.2322, 0.1333]], "relaxed_in": "r²SCAN", "before_relaxation": {"source": "a guess, made by putting other elements into another crystal's structure, and relaxing or resizing it with learned potentials", "space_group": "I-42m", "cell": {"a": 5.353, "c": 10.703}, "sites": [["Cu", "2a", 0, 0, 0], ["Cu", "4d", 0, 0.5, 0.25], ["In", "2b", 0, 0, 0.5], ["S", "8i", 0.2321, 0.2321, 0.1332]]}}, "notes_on_the_results": {"notes": ["Through its 4 S, each Cu shares corners with 8 Cu (Cu–S–Cu 113°) and 4 In. Through its 4 S, In shares corners with 12 Cu.", "The CuS in the mixture lies 8 meV per atom below a measured form, which is in space group P6_3/mmc (COD 9009723).", "Learned potentials relaxed some other structures of this formula and put them higher, and DFT didn't calculate them, so one may still be lower. The nearest is in space group Pmn2_1, and is estimated to lie about 5 meV per atom higher.", "The relaxed crystal is itself among the listed phases, one built by analogy with a form of Cu₃SnS₄.", "No lower state came from starting with parallel or opposed spins."]}, "run_times": {"relaxation_and_ground_state": ["The learned potential PET-MAD, first guess at the structure, which DFT may not use (8 atoms): 13 s on 4 vCPUs (AMD EPYC).", "r²SCAN single point, 9 runs (8 atoms): from 7 s (200 k-points, light settings) to 26 s (200 k-points, spin-polarised, light settings) on 4 vCPUs (AMD EPYC), summing to 2.4 min.", "r²SCAN single point, 3 runs (16 atoms, spin-polarised, light settings): from 13 s (100 k-points) to 27 s (128 k-points) on 16 vCPUs (AMD EPYC), summing to 57 s.", "r²SCAN relaxation (8 atoms, 245 k-points, 4 steps): 13 s on 4 vCPUs (AMD EPYC).", "r²SCAN relaxation (8 atoms, 600 k-points, 5 steps): 17 s on 16 vCPUs (AMD EPYC).", "r²SCAN single point with band energies (8 atoms, 288 k-points, bands at 153 k-points): 30 s on 4 vCPUs (AMD EPYC).", "Together these used 33 vCPU-minutes."]}}